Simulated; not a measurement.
{"formula": "Au7In2Bi", "space_group": "Cmmm", "property": "Mössbauer parameters", "of": {"nucleus": "197Au"}, "method": {"name": "r²SCAN", "program": "dft", "known_error": "Those of linear gold(I) were 11 to 38% too small, and those of square-planar gold(III) up to 1.9 mm/s off, most of all where the measured one is near zero."}, "notes": ["Spin–orbit coupling is left out, which can move the gradients at and beside Au, In and Bi. In our tests it moved some heavy elements' by next to nothing, and Bi's in Bi₂Se₃ by over half.", "Where the asymmetry is near 1, the signs and Vzz's axis say little."], "values": {"sites": {"Au1": {"isomer_shift_mm_per_s": null, "quadrupole_splitting_mm_per_s": 1.46, "Vzz_1e21_V_per_m2": 12.3, "asymmetry": 0.86, "Vzz_axis": "along c"}, "Au2": {"isomer_shift_mm_per_s": null, "quadrupole_splitting_mm_per_s": -1.08, "Vzz_1e21_V_per_m2": -9.01, "asymmetry": 0.91, "Vzz_axis": "along c"}, "Au3": {"isomer_shift_mm_per_s": null, "quadrupole_splitting_mm_per_s": -1.87, "Vzz_1e21_V_per_m2": -17.6, "asymmetry": 0.0, "Vzz_axis": "at 41° to its shortest bond (to In)"}}}, "structure": {"cell": {"a": 6.857, "b": 16.434, "c": 3.959}, "sites": [["Au", "2a", 0, 0, 0], ["Au", "4j", 0, 0.1247, 0.5], ["Au", "8p", 0.2034, 0.3855, 0], ["In", "4i", 0, 0.2415, 0], ["Bi", "2c", 0.5, 0, 0.5]], "relaxed_in": "r²SCAN", "starting_structure": "a calculated one from the Alexandria database"}, "ground_state": {"method": "r²SCAN", "program": "dft", "energy_above_hull_meV_per_atom": 77, "magnetic_order": "none"}, "notes_on_the_results": {"notes": ["The parameters are for atoms at rest. Velocities are for the γ ray of 77.3 keV. The splitting has the sign of eQVzz, for the ground level's tabulated quadrupole moment Q of +547 mb (Stone, IAEA, INDC(NDS)-0833, 2021). A site's number counts its element's sites in the structure's order.", "At Au1 the isomer shift comes out as +1.39 mm/s.", "At Au2 the isomer shift comes out as +1.98 mm/s.", "At Au3 the isomer shift comes out as +1.78 mm/s.", "By Löwdin's projections in the DFT code, Au1's d orbitals hold 9.75 electrons, and dxy + dx²−y² − (dxz + dyz)/2 − dz² is −0.06, with z along the axis of Vzz; Au2's d orbitals hold 9.72 electrons, and dxy + dx²−y² − (dxz + dyz)/2 − dz² is +0.04, with z along the axis of Vzz; Au3's d orbitals hold 9.70 electrons, and dxy + dx²−y² − (dxz + dyz)/2 − dz² is +0.03, with z along the axis of Vzz. These counts move charge from anions to cations, so they compare only between sites with like neighbours, and to about 0.03 electron. A positive imbalance makes Vzz more positive, but uneven p orbitals, which aren't counted, often outweigh it.", "The isomer shift is against a source in Pt, from the density at the nucleus by a straight line that is fitted to the measured shifts of 12 sites. It misses those by nearly a fifth of their range, so the shift isn't given as a value."]}, "run_times": {"this_property": ["r²SCAN single point with electric field gradients (10 atoms, 1,800 k-points): 33 s on 16 vCPUs (Intel Xeon).", "r²SCAN single point with electric field gradients on a coarser k-mesh as a check (10 atoms, 864 k-points): 1.9 min on 4 vCPUs (Intel Xeon).", "r²SCAN single point (10 atoms, 378 k-points): 27 s on 4 vCPUs (AMD EPYC).", "Together these used 18 vCPU-minutes."]}}